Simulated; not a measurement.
{"formula": "ScHfFe2", "space_group": "Fm-3m", "property": "altermagnetism and spin splitting", "method": {"name": "r²SCAN", "program": "dft", "known_error": "Its classing of a given order agreed with a second analysis for all 137 antiferromagnets in our tests, so it is as sure as the calculated order and structure."}, "notes": ["The values leave out spin–orbit coupling.", "The remaining notes are on the crystal's structure and ground state.", "r²SCAN puts the magnetic metals Cr, Fe and Co too low in energy beside many of their compounds, so one that has been made can seem unstable, most of all where that element is among its competing phases.", "r²SCAN can give a metal moments that are too large, or that the real one lacks, and can choose the wrong order."], "caution": "The crystal's structure or ground state is in some doubt; see the notes after the results.", "structure": {"cell": {"a": 6.343}, "sites": [["Sc", "4a", 0, 0, 0], ["Hf", "4b", 0.5, 0.5, 0.5], ["Fe", "8c", 0.25, 0.25, 0.25]], "relaxed_in": "r²SCAN", "starting_structure": "a calculated one from the Alexandria database"}, "values": {"is_altermagnet": false, "largest_spin_moment_within_a_sphere_μB": 2.01}, "ground_state": {"method": "r²SCAN", "program": "dft", "energy_above_hull_meV_per_atom": 214, "magnetic_order": "antiferromagnetic"}, "notes_on_the_results": {"notes": ["In the calculated order, spins are opposed in 1/3 of the Fe–Fe pairs at 3.17 Å and in 2/3 at 4.49 Å. The real crystal's pattern can be another.", "It isn't an altermagnet, since a translation takes one spin's atoms to the other's, which makes the two spins' bands the same at every k-point. None of the orders that were searched is one.", "The remaining notes are on the crystal's structure and ground state.", "In its magnetic order, a distortion strains the crystal by up to 0.3%, which is averaged out in the structure that is given."]}}